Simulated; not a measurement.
{"formula": "Ru2As3P", "space_group": "Pm", "property": "Seebeck coefficient against doping and temperature", "of": {"carriers": "electrons"}, "method": {"name": "Boltzmann equation at a constant relaxation time, on HSE06's bands with spin–orbit coupling, as our own script fitted them to its levels and r²SCAN's", "program": "The DFT code and BoltzTraP2 26.3.1", "known_error": "In our tests on 16 doped crystals with gaps under 1 eV in r²SCAN, it missed 66 measured coefficients by 20 μV/K in the median, and nine in ten by under 70."}, "notes": ["BoltzTraP2 interpolated the bands from 623 k-points that symmetry leaves distinct, and misses further points near the edges by about 1 meV.", "Each mass is that of one parabolic band with as many electrons and the same conductivity or Seebeck coefficient. Those are of the electrons alone, and count the undoped crystal's own among them.", "The values without an axis are for grains of all orientations side by side. In so low a symmetry the axes are the conductivity's principal ones, which are found anew at each doping and temperature.", "While one sign of carrier conducts, the coefficient depends on how the relaxation time changes with energy, and not on its length. The second set of values has scattering in proportion to the density of states, which in doped crystals missed measurements by more, nearly always falling short, and sometimes had the wrong sign.", "Doping only moves the Fermi level in the static crystal's bands, which is crude at 10²¹ per cm³. Phonon drag and polarons are left out, and whether the crystal can be so doped or so heated isn't calculated."], "caution": "Some of these results are doubtful; see the notes after them.", "structure": {"cell": {"a": 5.358, "b": 2.974, "c": 6.131, "beta": 90.84}, "sites": [["Ru", "1a", 0, 0, 0], ["Ru", "1b", 0.482, 0.5, 0.4851], ["As", "1a", 0.1577, 0, 0.6285], ["As", "1a", 0.8163, 0, 0.3608], ["As", "1b", 0.6494, 0.5, 0.8681], ["P", "1b", 0.3142, 0.5, 0.1279]], "relaxed_in": "r²SCAN", "starting_structure": "a calculated one from the Open Quantum Materials Database"}, "values": {"net_doping_per_cm3": [1e+18, 1e+19, 1e+20, 1e+21], "seebeck_coefficient_microvolt_per_K": {"300 K": [-495, -302, -133, -35], "600 K": [-595, -398, -210, -73], "900 K": [-330, -452, -264, -113]}, "seebeck_coefficient_with_scattering_by_density_of_states_microvolt_per_K": {"300 K": [-414, -227, -91, -14], "600 K": [-528, -334, -158, -29], "900 K": [-151, -382, -203, -47]}, "seebeck_coefficient_by_axis_microvolt_per_K": {"best conducting": {"300 K": [-490, -296, -129, -37], "600 K": [-599, -402, -214, -77], "900 K": [-427, -459, -270, -120]}, "second": {"300 K": [-498, -304, -135, -31], "600 K": [-588, -391, -203, -66], "900 K": [-349, -443, -255, -103]}, "third": {"300 K": [-503, -310, -140, -37], "600 K": [-604, -408, -219, -77], "900 K": [-106, -452, -273, -117]}}, "conductivity_over_relaxation_time_1e18_per_ohm_m_s": {"300 K": [0.045, 0.45, 4.4, 39], "600 K": [0.043, 0.43, 4.3, 38], "900 K": [0.064, 0.42, 4.1, 37]}, "conductivity_over_relaxation_time_by_axis_1e18_per_ohm_m_s": {"best conducting": {"300 K": [0.06, 0.6, 5.6, 52], "600 K": [0.056, 0.56, 5.5, 52], "900 K": [0.077, 0.55, 5.4, 51]}, "second": {"300 K": [0.057, 0.57, 5.6, 44], "600 K": [0.055, 0.55, 5.3, 43], "900 K": [0.074, 0.51, 4.9, 41]}, "third": {"300 K": [0.019, 0.19, 1.9, 20], "600 K": [0.019, 0.19, 2.0, 19], "900 K": [0.039, 0.2, 2.0, 19]}}, "undoped_seebeck_coefficient_microvolt_per_K": {"600 K": 306, "900 K": 174}, "undoped_seebeck_coefficient_with_scattering_by_density_of_states_microvolt_per_K": {"600 K": 529, "900 K": 281}, "undoped_seebeck_coefficient_by_axis_microvolt_per_K": {"best conducting": {"600 K": 493, "900 K": 322}, "second": {"600 K": 143, "900 K": 20}, "third": {"600 K": 172, "900 K": 132}}, "undoped_conductivity_over_relaxation_time_1e18_per_ohm_m_s": {"600 K": 0.0018, "900 K": 0.054}, "undoped_conductivity_over_relaxation_time_by_axis_1e18_per_ohm_m_s": {"best conducting": {"600 K": 0.0024, "900 K": 0.069}, "second": {"600 K": 0.0018, "900 K": 0.056}, "third": {"600 K": 0.0011, "900 K": 0.038}}, "undoped_carriers_of_each_sign_per_cm3": {"600 K": 1.3e+16, "900 K": 4.9e+17}, "fermi_level_above_the_conduction_band_bottom_eV": {"300 K": [-0.08, -0.01, 0.07, 0.32], "600 K": [-0.22, -0.1, 0.04, 0.3], "900 K": [-0.37, -0.2, -0.01, 0.28]}, "conductivity_mass_in_electron_masses": {"300 K": [0.62, 0.63, 0.64, 0.73], "600 K": [0.65, 0.65, 0.66, 0.74], "900 K": [0.68, 0.68, 0.69, 0.76]}, "seebeck_mass_in_electron_masses": {"300 K": [1.0, 1.0, 1.1, 1.2], "600 K": [1.1, 1.1, 1.1, 1.3], "900 K": [1.2, 1.2, 1.2, 1.4]}, "highest_power_factor_over_relaxation_time_1e10_W_per_m_K2_s": {"300 K": 7.8, "600 K": 22, "900 K": 48}, "doping_at_that_power_factor_per_cm3": {"300 K": 1e+20, "600 K": 3e+20, "900 K": 1e+21}, "seebeck_coefficient_at_that_power_factor_microvolt_per_K": {"300 K": -121, "600 K": -131, "900 K": -113}, "gap_of_these_bands_eV": 0.84}, "ground_state": {"method": "r²SCAN", "program": "dft", "energy_above_hull_meV_per_atom": 12, "magnetic_order": "none"}, "notes_on_the_results": {"notes": ["The bands are r²SCAN's, corrected by a fit to HSE06's own levels at 79 k-points. Near the edges the fit misses a point that is left out of it by about 9 meV, on average.", "The bands have a gap of 0.84 eV, against a gap of 0.48 eV in r²SCAN with spin–orbit coupling. HSE06 was made self-consistent on a thin k-mesh, which can widen a narrow gap by about 0.05 eV.", "Within 0.3 eV of their bottom, the conduction bands have minima at a point near k = (0, 0.23, 0) (2 valleys, in one spin–orbit branch) and at a point near k = (0, 0.23, 0) (2 valleys, in one spin–orbit branch, 0.03 eV higher). Here k is in the reciprocal axes of the conventional cell. Valleys with a barrier of under 15 meV between them count as one. Where the coupling parts the spins, a valley that is named for a point may lie beside it.", "The undoped crystal's own electrons and holes change the coefficient by 10 μV/K or more up to 10¹⁸ per cm³ at 900 K, and the second set's often at heavier doping and lower temperature too. Those values hang on the gap, and on giving electrons and holes the same relaxation time.", "The undoped values hang on the gap, and the coefficient above all on the assumption that electrons and holes have the same relaxation time. At 600 K they hold only for a perfect crystal, since a real one's defects can outnumber so few carriers. At 300 K the gap is too wide for the sums to give them.", "The highest power factor is sought among the dopings of 10¹⁷ to 10²¹ per cm³ that give the coefficient the carriers' own sign, and leave the Fermi level within 0.5 eV of the gap. At 900 K it is still rising at one of those limits.", "The remaining notes are on the crystal's structure and ground state.", "In r²SCAN, a gap as narrow as this crystal's is often half the real one, or less."]}, "run_times": {"this_property": ["r²SCAN+SOC single point with band energies, 8 runs (6 atoms, 192 k-points): from 8 s (bands at 36 k-points) to 66 s (bands at 105 k-points) on 16 vCPUs, summing to 3.3 min.", "Gaussian-process model of a hybrid's correction to the bands, 4 runs: 2 to 3 s each on 4 vCPUs (AMD EPYC), summing to 11 s.", "HSE06+SOC single point with band energies, 3 runs (6 atoms, 48 k-points, light settings): from 62 s (bands at 19 k-points) to 2.0 min (bands at 23 k-points) on 16 vCPUs, summing to 4.3 min.", "BoltzTraP2, band interpolation and Boltzmann transport (6 atoms, 12 bands, 623 irreducible k-points): 10 s on 4 vCPUs (AMD EPYC).", "BoltzTraP2, band interpolation and search for valleys (6 atoms, 12 bands, 623 irreducible k-points): 6 s on 4 vCPUs (AMD EPYC).", "Together these used 2.0 vCPU-hours."]}}